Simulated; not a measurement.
{"formula": "Y6Ni2Zn", "space_group": "Immm", "property": "magnetic ground state among collinear orders", "method": {"name": "r²SCAN", "program": "dft", "known_error": "On metals of V to Ni other than oxides and halides in our tests, it told rightly whether a magnet has a net moment or is an antiferromagnet in 82 of 96, made strong magnets' net moments 14% too large on average, and gave moments to 13 of 22 that have no magnetic order. Its competing phases and elements may have used any of our builds. Put on one zero, their energies agreed within 0.13 meV per atom in nine of ten, but about one magnetic run in fifty ended in another state."}, "structure": {"cell": {"a": 9.353, "b": 9.649, "c": 9.862}, "sites": [["Y", "8l", 0, 0.3076, 0.2386], ["Y", "8m", 0.1918, 0, 0.1731], ["Y", "8n", 0.2796, 0.3215, 0], ["Ni", "4g", 0, 0.1533, 0], ["Ni", "4i", 0, 0, 0.3835], ["Zn", "2b", 0, 0.5, 0.5], ["Zn", "2d", 0.5, 0, 0.5]], "relaxed_in": "r²SCAN", "starting_structure": "a calculated one from the Alexandria database"}, "values": {"magnetic_order": "none", "kind_of_order_is_decided_in_this_method": true, "net_moment_μB_per_formula_unit": 0.0}, "ground_state": {"method": "r²SCAN", "program": "dft", "energy_above_hull_meV_per_atom": 3}, "notes_on_the_results": {"notes": ["No lower state came from starting with parallel or opposed spins. The first, coarse run had moments, which died in the relaxation."]}}